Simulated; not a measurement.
{"formula": "AgCo2Se4", "space_group": "Fd-3m", "property": "orbital make-up of the electronic states", "method": {"name": "r²SCAN, with Löwdin's projections of the states", "program": "our DFT code", "known_error": "In our tests on 61 crystals, our DFT code and VASP agreed within 0.05 eV on a centre and 1 point on a share nine times in ten, but another choice of orbitals often changes a share by 10 to 60% of itself, and typically moves a centre by 0.1 eV, or by 0.3 for an early metal's d and 0.7 for a metal's p."}, "notes": ["Our DFT code projects the states on free atoms' orbitals, made orthogonal by Löwdin's method, and our own script averages over energy, so counts and shares are approximate.", "A shell's centre is the mean energy of the middle 80% of its filled states, over all its element's atoms, and its marks are the means around their 10% and 90% points. Its count includes its share of the bonds, so a formally empty shell has one too.", "Energies are from the Fermi level, and states are counted down to −12 eV, or −17 for Se 4p. A shell may have gaps between its marks, so its centre is a mean and needn't be a level. Weight in a distant band can pull a mark far out, and the centre too.", "Densities of states are of both spins, and are converged to about 5%, except beside narrow peaks and in dips. Those at the Fermi level are averaged over about 0.1 eV, so beside a steep edge they take in its tail.", "The rest of the states lies in shells that aren't named, such as most elements' outer s, or in no orbital, as between the atoms. Most metals' empty p shells aren't projected on, so their neighbours' counts and shares take in part of that weight.", "These states are calculated without spin–orbit coupling, which would split Se 4p."], "values": {"filled_shells": {"Ag 4d": {"electrons_per_atom": 9.7, "centre_eV": -4.38, "lower_mark_eV": -5.6, "upper_mark_eV": -2.6}, "Co 3d": {"electrons_per_atom": 7.7, "centre_eV": -1.61, "lower_mark_eV": -3.7, "upper_mark_eV": -0.7}, "Se 4p": {"electrons_per_atom": 4.5, "centre_eV": -3.59, "lower_mark_eV": -6.0, "upper_mark_eV": -0.9}}, "states_at_the_fermi_level_per_eV_per_atom": 0.47, "mean_states_per_eV_per_atom_in_ranges_from_the_fermi_level": {"−1.5 to 0 eV": 1.23, "−0.3 to 0 eV": 0.53, "0 to 0.3 eV": 0.34, "0 to 1.5 eV": 0.33}, "shares_at_the_fermi_level_percent": {"Se 4p": 59, "Co 3d": 31, "Ag 4d": 6, "the rest": 4}, "states_at_the_fermi_level_per_eV_per_atom_of_its_element": {"Ag 4d": 0.2, "Co 3d": 0.51, "Se 4p": 0.48}}, "structure": {"origin_choice": 2, "cell": {"a": 10.229}, "sites": [["Ag", "8a", 0.125, 0.125, 0.125], ["Co", "16d", 0.5, 0.5, 0.5], ["Se", "32e", 0.2678, 0.2678, 0.2678]], "relaxed_in": "r²SCAN", "starting_structure": "a calculated one, made by putting other elements into a structure from the Materials Project or the Crystallography Open Database and relaxing it with the learned potential PET-OMat"}, "ground_state": {"method": "r²SCAN", "program": "our DFT code", "energy_above_hull_meV_per_atom": 5, "magnetic_order": "none"}, "notes_on_the_results": {"notes": ["Within 1.5 eV of the Fermi level the density of states, per eV and atom and averaged over about 0.1 eV, is highest (3.02) at −1.15 eV. It stays above half of that from −1.28 to −0.73 eV. Within 1.5 eV of the Fermi level it is lowest (0.007) at +0.65 eV."]}, "run_times": {"this_property": ["Our DFT code, r²SCAN single point with density of states (14 atoms, 6×6×6 k-mesh, 11×11×11 k-mesh for the density of states): 17 s on 16 vCPUs (AMD EPYC)."]}}